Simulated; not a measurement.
{"series": "added H (2/3 for each (1×1) cell), on bare (110) faces of the class: compound semiconductor", "what_changes": "the material, and with it the slab's cell and thickness", "about": "These values are gathered from the members' own records, and the series may have further members that aren't given here. A pair of members is compared in the methods that have both. The methods disagree on it if two put it in opposite orders, each by more than any stated margin, and it's otherwise too close to tell if one is within that margin. Signs are counted likewise. A percentage is null where the mean size is within the margin. Agreement between methods doesn't show that they're right.", "quantities": [{"quantity": "the mean energy of 1/2 H₂(g) → H(surface), in eV", "methods_and_checks": ["r²SCAN+rVV10, on the lowest structures that a search on learned potentials and DFT's relaxations found. A mean or a change counts from the starting surface. RPBE, rev-vdW-DF2 and HSE06 are single points on the r²SCAN+rVV10 structures and lattice, and of those only rev-vdW-DF2 has dispersion. The cell keeps the untreated lattice, so a modified layer can be strained. Energies have no zero-point, thermal or spin–orbit terms, and none is a barrier. Against measurements, r²SCAN+rVV10 overbound atoms on metals by a mean 12% of their bonds (28% for halogens), where RPBE erred by 5%, and its shifts of levels were off by 38%. Both missed our marks. No binding energy was checked on a semiconductor."], "members": [{"member": "bare GaAs(110), at 3.0 per nm²", "note": "The added atoms lie on the surface, and break none of its back bonds.", "r²SCAN+rVV10": -0.12, "RPBE": 0.06, "rev-vdW-DF2": -0.03, "HSE06": -0.09}, {"member": "bare InP(110), at 2.7 per nm²", "note": "The added atoms lie on the surface, and break none of its back bonds.", "r²SCAN+rVV10": -0.18, "RPBE": -0.03, "rev-vdW-DF2": -0.11, "HSE06": -0.17}], "agreement": {"margin": 0.03, "all methods": {"on_each_member's_sign": {"agree": 0, "disagree": 1, "too_close_to_tell": 1}, "on_each_pair's_order": {"agree": 1, "disagree": 0}}, "RPBE against r²SCAN+rVV10": {"on_each_member's_sign": {"agree": 0, "disagree": 1, "too_close_to_tell": 1}, "on_each_pair's_order": {"agree": 1, "disagree": 0}, "mean_difference": 0.165, "mean_absolute_difference_as_percent_of_the_mean_size": 110.0, "mean_absolute_difference_in_changes_between_members_as_percent_of_their_mean_size": 50.0}, "rev-vdW-DF2 against r²SCAN+rVV10": {"on_each_member's_sign": {"agree": 1, "disagree": 0, "too_close_to_tell": 1}, "on_each_pair's_order": {"agree": 1, "disagree": 0}, "mean_difference": 0.08, "mean_absolute_difference_as_percent_of_the_mean_size": 53.3, "mean_absolute_difference_in_changes_between_members_as_percent_of_their_mean_size": 33.3}, "HSE06 against r²SCAN+rVV10": {"on_each_member's_sign": {"agree": 2, "disagree": 0}, "on_each_pair's_order": {"agree": 1, "disagree": 0}, "mean_difference": 0.02, "mean_absolute_difference_as_percent_of_the_mean_size": 13.3, "mean_absolute_difference_in_changes_between_members_as_percent_of_their_mean_size": 33.3}}}, {"quantity": "the rise of the vacuum level over the slab's inside, in eV", "methods_and_checks": ["r²SCAN+rVV10, on the lowest structures that a search on learned potentials and DFT's relaxations found. A mean or a change counts from the starting surface. RPBE, rev-vdW-DF2 and HSE06 are single points on the r²SCAN+rVV10 structures and lattice, and of those only rev-vdW-DF2 has dispersion. The cell keeps the untreated lattice, so a modified layer can be strained. Energies have no zero-point, thermal or spin–orbit terms, and none is a barrier. Against measurements, r²SCAN+rVV10 overbound atoms on metals by a mean 12% of their bonds (28% for halogens), where RPBE erred by 5%, and its shifts of levels were off by 38%. Both missed our marks. No binding energy was checked on a semiconductor."], "members": [{"member": "bare GaAs(110), at 3.0 per nm²", "r²SCAN+rVV10": -0.09, "RPBE": -0.05, "rev-vdW-DF2": -0.06, "HSE06": -0.07}, {"member": "bare InP(110), at 2.7 per nm²", "r²SCAN+rVV10": -0.08, "RPBE": -0.05, "rev-vdW-DF2": -0.06, "HSE06": -0.06}], "agreement": {"margin": 0.03, "all methods": {"on_each_member's_sign": {"agree": 2, "disagree": 0}, "on_each_pair's_order": {"agree": 0, "disagree": 0, "too_close_to_tell": 1}}, "RPBE against r²SCAN+rVV10": {"on_each_member's_sign": {"agree": 2, "disagree": 0}, "on_each_pair's_order": {"agree": 0, "disagree": 0, "too_close_to_tell": 1}, "mean_difference": 0.035, "mean_absolute_difference_as_percent_of_the_mean_size": 41.2, "mean_absolute_difference_in_changes_between_members_as_percent_of_their_mean_size": null}, "rev-vdW-DF2 against r²SCAN+rVV10": {"on_each_member's_sign": {"agree": 2, "disagree": 0}, "on_each_pair's_order": {"agree": 0, "disagree": 0, "too_close_to_tell": 1}, "mean_difference": 0.025, "mean_absolute_difference_as_percent_of_the_mean_size": 29.4, "mean_absolute_difference_in_changes_between_members_as_percent_of_their_mean_size": null}, "HSE06 against r²SCAN+rVV10": {"on_each_member's_sign": {"agree": 2, "disagree": 0}, "on_each_pair's_order": {"agree": 0, "disagree": 0, "too_close_to_tell": 1}, "mean_difference": 0.02, "mean_absolute_difference_as_percent_of_the_mean_size": 23.5, "mean_absolute_difference_in_changes_between_members_as_percent_of_their_mean_size": null}}}]}